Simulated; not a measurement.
{"step": "HCOOH* → HCOO* + H*", "covered_by": "(CH3)3CN*, 3 in the cell, or 1.7 a nm²", "face": "Mo(110)", "about": "Part of a network of reactions for the thermal atomic layer deposition of Mo on itself. The slab was cut from the crystal at rev-vdW-DF2's lattice (a = 3.149 Å), and is 6.7 Å thick, with its lowest 50% of atoms held. In rev-vdW-DF2's tests of this slab with Cl, CO and an adatom, a finer k-mesh than the energies' moved an energy of adsorption by up to 0.03 eV (1.5%), a wider cell (where the site was the same) by 0.02 eV (0.8%), and more held layers by 0.02 eV (0.9%), where the percentages are of those energies' mean size. ", "method": "Plane-wave PAW DFT in our DFT code. rev-vdW-DF2 made the structures and vibrations, from starts that learned potentials proposed, and r²SCAN+rVV10, optB88-vdW and RPBE are single points on those structures. optB88-vdW is close kin to rev-vdW-DF2, so their agreement shows little. RPBE has no dispersion, so it binds large fragments too weakly, to the slab and to each other. A star marks what is adsorbed. Energies are electronic, with no zero-point energy unless they say so. PET-MAD ran with D3 dispersion. The slab is Mo100, with its lowest 50 atoms held, in a cell of 1.75 nm² by 25 Å, with a dipole correction. Its k-mesh is 2×2 shifted for structures and 3×3 for energies, which are extrapolated from a Gaussian smearing of 0.2 eV. Each energy had a search for lower electronic states. rev-vdW-DF2's also tested for a magnet, and the other methods have spin only where it found one. In a bond or a structure the slab's atoms are marked (s) and the layer's (l), and z is from the slab's highest atom under the layer alone. Atoms count as bonded within 1.22 times the sum of their covalent radii plus 0.1 Å, and hollows of different stacking aren't told apart. Wavenumbers are with the slab held still, so by the reduced mass the stretch of a bond to one of its atoms is too low, by up to about half where that atom is much the lighter. The layer is held still too, so the stretch of a heavy atom's bond to one of its light atoms can be several times too low. The layer's copies are spectators, and whatever the equation names is added to them. Every structure has that same count, which stay whole on the slab but are arranged anew, and its energy is taken against the layer alone, as its own search arranged it, which needn't be the lowest way. What is added can squeeze the spectators into the rest of a small cell, which can cost more than on a wide face at this coverage. Only a metal atom that is added, bare or in a complex, may bond to spectators, and not if one of its ligands is their like. Any other bond to one counts as another species, and so as another step. Whether such a layer would form, or last at a process's temperature, isn't tested here. Each reactant and product is at its lowest found, in a cell of its own with the whole layer.", "the_layer_alone_in_rev-vdW-DF2": {"copies_by_their_bonds": {"N to 3 Mo": 3}}, "search": "The learned potential PET-MAD began 18 scans and 40 guesses with the bonds half made, tried tops in 64 further arrangements of the spectators, and refined the lowest. DFT tried 3 of its lowest paths, and a lower one may exist. Moves between sites, of the spectators too, are taken to be faster than the step.", "known_errors": ["Against 15 barriers of small molecules on Ru, Rh, Ir and NiAl, derived from measurements (three are those of functionals that match molecular beams, one of them RPBE), the mean absolute error was 0.41 eV (46% of the mean size) in rev-vdW-DF2, 0.50 (55%) in r²SCAN+rVV10, 0.35 (39%) in optB88-vdW and 0.16 (18%) in RPBE. On average rev-vdW-DF2 put the 7 from the gas 0.56 eV (77%) too low, the 5 splittings on the surface 0.29 eV (31%) too low and the 3 recombinations 0.28 eV (22%) too high. In rev-vdW-DF2, 29 differences between them of over 0.2 eV (0.87 on average) were 58% off, and 86% had the right sign. So rev-vdW-DF2 missed our pass mark (0.2 eV and 25%, with differences under 50% off and 85% right in sign). RPBE met it. Trends between faces are barely tested. No measured case had a halogen, a precursor or a large ligand, or was on Mo or a silicide.", "That check is of clean faces. Among spectators only two values were checked, water's binding among O on Ru and CO's barrier to burning among O on Rh (with 0.44 of a layer, against the measured 0.5), and the mean absolute error was 0.18 eV (20% of the mean size) in rev-vdW-DF2, 0.33 (37%) in r²SCAN+rVV10, 0.18 (21%) in optB88-vdW and 0.27 (30%) in RPBE. These are too few for a pass.", "A lower arrangement may exist. A fragment that is no step's reactant has seldom had such a start.", "Of 161 random states and tops on covered faces, a search twice as long from another seed found one lower by over 0.1 eV for 29 (18%), by 1.12 eV at most, and only a higher one for 25. It found one for 1 of the 2 that had none.", "In 14 random cases with no spin in the narrower cells, VASP's r²SCAN+rVV10 gave the saddles' heights over their two ends within 0.008 eV of this program's on average (1.0% of their mean size), and 0.04 eV at worst."], "outcome": "The top is a saddle that was converged on DFT's forces, with a negative curvature along its mode. DFT relaxations from its two sides gave the structures before and after it. Those could stop at 0.05 eV/Å, so either may be a shelf and no true minimum.", "top_above_the_reactants_eV": {"covered": {"rev-vdW-DF2": 0.44, "r²SCAN+rVV10": 0.44, "optB88-vdW": 0.51, "RPBE": 0.48, "range": "0.07 eV, 15% of their mean size (0.07 eV without RPBE)"}, "clean": {"rev-vdW-DF2": 0.6, "r²SCAN+rVV10": 0.62, "optB88-vdW": 0.68, "RPBE": 0.6}}, "top_above_the_free_molecule_eV": {"covered": {"rev-vdW-DF2": -1.29, "r²SCAN+rVV10": -1.54, "optB88-vdW": -1.28, "RPBE": -0.17, "range": "1.37 eV, 128% of their mean size (0.26 eV without RPBE)", "signs": "agree"}, "clean": {"rev-vdW-DF2": -1.09, "r²SCAN+rVV10": -1.32, "optB88-vdW": -1.04, "RPBE": -0.07}}, "top_above_the_products_eV": {"covered": {"rev-vdW-DF2": 1.72, "r²SCAN+rVV10": 1.84, "optB88-vdW": 1.75, "RPBE": 1.72, "range": "0.12 eV, 7% of their mean size (0.12 eV without RPBE)"}, "clean": {"rev-vdW-DF2": 1.74, "r²SCAN+rVV10": 1.86, "optB88-vdW": 1.79, "RPBE": 1.66}}, "reaction_energy_eV": {"covered": {"rev-vdW-DF2": -1.28, "r²SCAN+rVV10": -1.39, "optB88-vdW": -1.24, "RPBE": -1.24, "range": "0.15 eV, 12% of their mean size (0.15 eV without RPBE)", "signs": "agree"}, "clean": {"rev-vdW-DF2": -1.14, "r²SCAN+rVV10": -1.24, "optB88-vdW": -1.11, "RPBE": -1.06}}, "rise_of_the_top_from_the_clean_face_eV": {"rev-vdW-DF2": -0.2, "r²SCAN+rVV10": -0.22, "optB88-vdW": -0.23, "RPBE": -0.09, "range": "0.14 eV, 76% of their mean size (0.03 eV without RPBE)", "signs": "agree"}, "rates": {"about": "By transition-state theory, at kT/h over the highest in free energy of the top and the two sides, with no tunnelling, diffusion or count of equivalent paths. Where two fragments meet, a constant is per site, and is to be multiplied by both coverages. The adsorbate's atoms vibrate harmonically on a rigid slab, with imaginary modes and those under 50 cm⁻¹ raised to that, which understates the entropy of what is loosely bound. They leave out the layer's own vibrations and the entropy of its arrangements.", "°C": [200, 300, 400], "forward": {"rev-vdW-DF2_zero_point_change_to_the_top_eV": -0.19, "rev-vdW-DF2_prefactor_over_the_top_at_300_°C_per_s": "8.1e+12", "log10_rate_constant_per_s": {"rev-vdW-DF2": [10.2, 10.7, 11.1], "r²SCAN+rVV10": [10.2, 10.7, 11.1], "optB88-vdW": [9.5, 10.2, 10.6], "RPBE": [9.8, 10.4, 10.8], "range": [0.7, 0.5, 0.5], "range_without_RPBE": [0.7, 0.5, 0.5]}}, "backward": {"rev-vdW-DF2_zero_point_change_to_the_top_eV": -0.07, "rev-vdW-DF2_prefactor_over_the_top_at_300_°C_per_s": "1.3e+13", "log10_rate_constant_per_s": {"rev-vdW-DF2": [-4.5, -1.4, 0.8], "r²SCAN+rVV10": [-5.8, -2.4, -0.1], "optB88-vdW": [-4.8, -1.6, 0.6], "RPBE": [-4.5, -1.4, 0.8], "range": [1.3, 1.0, 0.9], "range_without_RPBE": [1.3, 1.0, 0.9]}}, "from_the_gas": {"about": "Of an ideal gas that is trapped at every collision, and then either leaves or takes this step, on 15 sites a nm². It assumes a free way to where the path begins, which may be a ready hole in the layer, so the real chance may be orders of magnitude lower.", "collisions_per_site_and_s_at_10_Pa": [12000.0, 11000.0, 10000.0], "log10_chance_per_collision_if_the_way_in_is_free": {"rev-vdW-DF2": [0.0, 0.0, 0.0], "r²SCAN+rVV10": [0.0, 0.0, 0.0], "optB88-vdW": [0.0, 0.0, 0.0], "RPBE": [-1.4, -1.9, -2.3], "range": [1.4, 1.9, 2.3], "range_without_RPBE": [0.0, 0.0, 0.0]}}}, "in_rev-vdW-DF2": {"apart": {"HCOOH*": "O to 2 Mo; C to 1 Mo; O to 1 Mo", "H*": "H to 3 Mo", "HCOO*": "O to 2 Mo (×2); C to 2 Mo"}, "along_the_path": {"before": {"eV_against_the_top_on_the_structures_mesh": -0.45, "parting_O4–H5_Å": 0.98, "bonded": "O to 2 Mo; C to 1 Mo; O to 1 Mo"}, "top": {"eV_against_the_top_on_the_structures_mesh": 0.0, "parting_O4–H5_Å": 1.25, "bonded": "O to 3 Mo; C to 1 Mo; O to 1 Mo; H to 2 Mo"}, "after": {"eV_against_the_top_on_the_structures_mesh": -2.91, "parting_O4–H5_Å": 4.9, "bonded": "O to 3 Mo; C to 3 Mo; O to 2 Mo; H to 3 Mo"}}, "at_the_top": {"bonds_to_the_slab_Å": {"O1–Mo(s)": [2.13, 2.18, 2.37], "C2–Mo(s)": [2.2], "O4–Mo(s)": [2.19], "H5–Mo(s)": [2.16, 2.16]}, "own_bonds_Å": {"O1–C2": 1.45, "C2–H3": 1.1, "C2–O4": 1.4, "O4–H5": 1.25}, "bader_charge_e": -1.27, "bader_charges_e": {"O1": -1.08, "C2": 0.64, "H3": 0.06, "O4": -1.04, "H5": 0.15}, "work_function_eV": {"the_layer_alone": 3.92, "with_it": 3.86}, "wavenumbers_cm-1": "1351i 157 164 257 330 342 417 607 702 857 974 1060 1080 1232 2961", "to_the_nearest_spectators_Å": ["H5–H(l) 2.51", "H5–H(l) 3.47", "O1–H(l) 4.34"], "structure_Å": "O1 0.00 0.00 1.40; C2 -1.35 -0.03 1.92; H3 -1.37 -0.59 2.87; O4 -1.83 1.27 2.09; H5 -1.08 2.08 1.50; Mo(s) -1.56 -1.10 0.00; Mo(s) 1.21 -1.13 -0.02; Mo(s) 0.34 1.55 -0.03; Mo(s) -2.57 1.53 0.04; H(l) -1.14 4.27 2.75; H(l) 1.75 3.57 2.86; H(l) 3.99 -0.42 3.06"}}, "notes": ["Some of the clean face's values are from a cell of another width.", "Past the top further bonds part, to give HCO* + H* + O*, so the path doesn't end at the equation's products."], "doubts": ["The barrier to getting through the layer from the gas has no estimate here, and may be what limits this step."], "run_times": ["a search for a fragment's layers with the learned potential PET-MAD (226 atoms): 4,236 s on 16 vCPUs (AMD EPYC).", "anneals by molecular dynamics, and relaxations with a learned potential, and not DFT (142 atoms): 165 s on one shared H100.", "relaxations with a learned potential, and not DFT (142 atoms): 2 s on one shared H100.", "rev-vdW-DF2 relaxation of a slab in our DFT code, 4 runs (142 atoms): 279 to 338 s each on 16 vCPUs (AMD EPYC).", "rev-vdW-DF2 single point on a slab in our DFT code, with a search for lower electronic states, 2 runs (142 atoms): 83 to 881 s each on 16 vCPUs (AMD EPYC).", "a search for a fragment's poses with the learned potential PET-MAD (105 atoms): 440 s on 16 vCPUs (AMD EPYC).", "a search for a step's saddles with the learned potential PET-MAD, 2 runs (105 to 147 atoms): 1,295 to 1,459 s each on 16 vCPUs (Intel Xeon).", "a search for a fragment's poses among spectators with the learned potential PET-MAD (147 atoms): 764 s on 16 vCPUs (AMD EPYC).", "rev-vdW-DF2 search for a saddle and its ends in our DFT code, with the learned potential PET-MAD choosing the steps (147 atoms): 17,431 s on 16 vCPUs (Intel Xeon).", "r²SCAN+rVV10 single point on a slab in our DFT code, with a search for lower electronic states, 2 runs (142 to 147 atoms): 279 to 296 s each on 16 vCPUs (AMD EPYC).", "optB88-vdW single point on a slab in our DFT code, with a search for lower electronic states, 2 runs (142 to 147 atoms): 107 to 116 s each on 16 vCPUs (AMD EPYC).", "RPBE single point on a slab in our DFT code, with a search for lower electronic states, 2 runs (142 to 147 atoms): 97 to 276 s each on 16 vCPUs (AMD EPYC, Intel Xeon).", "a run of our DFT code that needed more memory (147 atoms): 679 s on 16 vCPUs (Intel Xeon).", "rev-vdW-DF2 single point on a slab in our DFT code, with a search for lower electronic states (147 atoms): 280 s on 32 vCPUs (AMD EPYC).", "rev-vdW-DF2 force constants of an adsorbate by finite differences in our DFT code (147 atoms): 1,050 s on 16 vCPUs (AMD EPYC)."]}